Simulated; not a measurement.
{"formula": "NaVSe2", "space_group": "R-3m", "property": "magnetic moments under pressure", "method": {"name": "r²SCAN, from cells of slightly less and more volume with the shape and atoms relaxed, at 0 K", "program": "dft", "known_error": "In our tests of r²SCAN on three strongly magnetic metals, the net moment's fall with pressure was within 12% of the measured one in two of them, but three times too small in YFe₂, and in 29 crystals whose d ln m/d ln V was 1 or more, another meta-GGA found no magnetic order in half, and typically differed by a factor of two in the rest."}, "notes": ["The remaining notes are on the crystal's structure and ground state.", "Without a U, r²SCAN can turn an insulating sulfide or selenide with moments into a metal, as r²SCAN did GaV₄S₈ in our tests, though most such metals had no gap in HSE06 either.", "r²SCAN can give a metal moments that are too large, or that the real one lacks, and can choose the wrong order."], "caution": "Some of these results are doubtful; see the notes after them.", "values": {"log_moment_slope_with_log_volume": 0.15, "hydrostatic_bulk_modulus_GPa": 51.3}, "structure": {"cell": {"a": 3.754, "c": 20.597}, "sites": [["Na", "3a", 0, 0, 0], ["V", "3b", 0, 0, 0.5], ["Se", "6c", 0, 0, 0.2361]], "relaxed_in": "r²SCAN", "starting_structure": "a calculated one from the Materials Project"}, "ground_state": {"method": "r²SCAN", "program": "dft", "energy_above_hull_meV_per_atom": 0, "magnetic_order": "ferromagnetic", "kind_of_order_is_decided_in_this_method": false}, "notes_on_the_results": {"notes": ["With 2% less and more volume (steps of 0.02 in ln V), and the shape and atoms relaxed, in the same magnetic order, the pressure changes by +1.07 and −0.98 GPa, which is a bulk modulus of 51.3 GPa. Each 1% of volume changes a by 0.27% and c by 0.45%.", "The integral of the spin density's size, which is 0.61 μB per atom, changes by −0.29% when squeezed and by +0.31% when stretched, so d ln m/d ln V is 0.15. The net moment doesn't change.", "Its elastic constants didn't settle whether the structure is mechanically stable, and these results are for it with its symmetry kept.", "The remaining notes are on the crystal's structure and ground state.", "The magnetic order is undecided, since an order that lay near or below parallel spins in rougher runs has no final run on this structure.", "A distortion to a lower symmetry strains the crystal by up to 1.4%, which is averaged out in the structure that is given."]}, "run_times": {"this_property": ["r²SCAN relaxation in a fixed cell, 9 runs (8 atoms, 600 k-points, spin-polarised): from 33 s (1 step) to 78 s (2 steps) on 16 vCPUs, summing to 7.5 min."]}}